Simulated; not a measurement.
{"formula": "RbAuSe2", "space_group": "P4/mbm", "property": "electric field gradients and quadrupole couplings", "method": {"name": "r²SCAN+rVV10", "program": "dft", "known_error": "These runs use's own PAW data, which differ from the ground state's."}, "notes": ["The gradients are for atoms at rest. Vzz is the tensor's principal value of largest size. A coupling is the size of eQVzz/h, for the isotope's tabulated quadrupole moment Q (Stone, IAEA, INDC(NDS)-0833, 2021).", "Spin–orbit coupling is left out, which can move the gradients at and beside Au. In our tests it moved some heavy elements' by next to nothing, and Bi's in Bi₂Se₃ by over half.", "The remaining notes are on the crystal's structure and ground state.", "The gap in r²SCAN+rVV10 is typically 20 to 30% too narrow, by our tests."], "caution": "The crystal's structure or ground state is in some doubt; see the notes after the results.", "values": {"sites": {"Rb": {"Vzz_1e21_V_per_m2": 2.46, "asymmetry": 0.0, "isotope": "87Rb", "quadrupole_coupling_size_MHz": 7.95, "highest_NQR_line_MHz": 3.97}, "Au": {"Vzz_1e21_V_per_m2": 21.2, "asymmetry": 0.44, "Vzz_axis": "at right angles to c", "isotope": "197Au", "quadrupole_coupling_size_MHz": 280, "highest_NQR_line_MHz": 144}, "Se": {"Vzz_1e21_V_per_m2": -38.9, "asymmetry": 0.08}}}, "structure": {"cell": {"a": 7.891, "c": 3.706}, "sites": [["Rb", "2a", 0, 0, 0], ["Au", "2d", 0, 0.5, 0], ["Se", "4h", 0.1488, 0.6488, 0.5]], "relaxed_in": "r²SCAN+rVV10", "starting_structure": "a calculated one, made by putting other elements into a structure from the Materials Project or the Crystallography Open Database and relaxing it with the learned potential PET-OMat"}, "ground_state": {"method": "r²SCAN+rVV10", "program": "dft", "energy_above_hull_meV_per_atom": 0, "magnetic_order": "none"}, "notes_on_the_results": {"notes": ["By Löwdin's projections in the DFT code, Au's d orbitals hold 9.45 electrons, and dxy + dx²−y² − (dxz + dyz)/2 − dz² is −0.40, with z along the axis of Vzz. These counts move charge from anions to cations, so they compare only between sites with like neighbours, and to about 0.03 electron. A positive imbalance makes Vzz more positive, but uneven p orbitals, which aren't counted, often outweigh it.", "The gradient at Au is less sure than the known error says. Those of linear gold(I) were 11 to 38% too small, and those of square-planar gold(III) up to 1.9 mm/s off, most of all where the measured one is near zero.", "The remaining notes are on the crystal's structure and ground state.", "Learned potentials relaxed some other structures of this formula and put them higher, and DFT didn't calculate them, so one may still be lower."]}, "run_times": {"this_property": ["r²SCAN+rVV10 single point with electric field gradients (8 atoms, 160 k-points): 21 s on 4 vCPUs (Intel Xeon).", "r²SCAN+rVV10 single point (8 atoms, 160 k-points): 18 s on 4 vCPUs (Intel Xeon).", "Together these used 2.6 vCPU-minutes."]}}